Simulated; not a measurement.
{"material": "amorphous SiO₂/largely crystalline HfO₂ with an oxide layer of 50% Ca and 50% Sn", "family": "dipole layers between amorphous silica and largely crystalline hafnia", "design": {"dopant": "Sn", "codopant": "Ca", "share": 50}, "added_cations_1e14_per_cm2": {"Ca": 3.63, "Sn": 3.63}, "method": "Learned potentials made this structure. NEP89 quenched the two films, and PET-MAD relaxed them, and then, with every mass set to 25 u, melted the middle of the stack at 5000 K, held it at 3200 K for 4.5 ps, cooled it to 1400 K in 9 ps and then to 100 K, and relaxed it. r²SCAN at 500 eV (PAW, Γ point, dipole correction) then relaxed it for up to 12 steps, towards 0.12 eV/Å. Atoms tagged 0 stayed where the potentials put them, and those tagged 2 moved as one body. The undoped stacks' and crystalline oxides' values were calculated beforehand in the DFT code, with the same PAW files. A threshold shift is the vacuum step of a blank, which is the same stack with a layer of HfO₂, less this stack's.", "check_against_measurements": "This method missed its check: for six elements, differences between mean shifts were 0.32 V off, where 0.25 was allowed and predicting no change gives 0.44. That supports a large change's direction, and not its size. The other quantities are unchecked. No measured shift was compared for Ca. No measured shift was compared for Sn.", "limits": "There is no silicon channel, gate metal or fixed charge, and the layer was put at the interface by hand. The potentials have no explicit long-range electrostatics. PET-MAD's energies favour large dipoles more than r²SCAN's do, so it probably exaggerates differences between layers. The slab's free faces can set its gap. The melt's height is fixed by an assumed volume for each oxide, which the added thickness mostly repeats.", "note": "This is one small glass. Its step scatters from glass to glass by 0.6 to 1.2 V, depending on the layer, so only the mean of many is a prediction. A state's shares are as the DFT code divides it among the atoms, and another division would give other shares.", "zero_of_the_shifts": "The blank only adds HfO₂ to HfO₂, which should shift nothing, yet its vacuum step lies 0.26 ± 0.05 V from that of the stack with no layer, for an unknown cause. So the zero of these shifts is unsure by about that much, and those from the blank were mostly more negative than the measured ones.", "threshold_shift_of_all_cells_V": {"mean": -0.522, "standard_error": 0.074, "cells": 123, "mean_from_the_stack_with_no_layer": -0.273}, "r2SCAN": {"vacuum_step_hafnia_less_silica_eV": -1.178, "slab_gap_eV": 3.265, "highest_filled_state_shares": {"O": 0.95, "Si": 0.0, "Hf": 0.02, "Sn": 0.02, "Ca": 0.02}, "lowest_empty_state_shares": {"O": 0.6, "Si": 0.02, "Hf": 0.08, "Sn": 0.28, "Ca": 0.03}, "threshold_shift_V": 0.088, "largest_force_left_eV_per_angstrom": 0.085, "dopants": {"Ca": {"effective_coordination_number": 4.38, "oxygen_bond_angstrom": 2.318, "share_of_its_oxygens_on_Si": 0.4, "share_of_its_oxygens_on_Hf": 0.67}, "Sn": {"effective_coordination_number": 5.03, "oxygen_bond_angstrom": 2.035, "share_of_its_oxygens_on_Si": 0.22, "share_of_its_oxygens_on_Hf": 0.67}}, "Si_O_Si_bridges": 44, "oxygens_on_one_Si": 8, "O_O_bonds": 0}, "structure_from_the_learned_potentials": {"cell_angstrom": [10.5, 10.5, 29.0], "elements": "O O O Si O O Si Si O O O O O O Si O O Si Si O O O Si O O Si Si Si Si O O O Si Si O O O O O O O O O Si O Si O O O O O O Si Si Si O Si O Si O Si O O Si O Si Si O O O O O O O Hf Hf O O O Hf O O O Hf O Hf Hf O O O O Hf O Hf O O Hf O Hf O Hf O O Hf O Hf O O O O O O Hf O O O O Hf Hf Hf O O O O O Hf O Hf O O O Hf Hf Hf O O Hf O Hf O O O O O Sn O O O O Ca Ca O Sn O Sn O O Ca Sn O O O Ca O", "tags": "01010100010011000111100111110000001010000111001100110011100000001111001121211112211112222111111121111222212212222111221122211112121121122122112111111111111111111111", "positions_angstrom": [[1.491, 1.993, 8.751], [2.245, 4.186, 10.228], [9.067, 2.102, 5.245], [5.861, 9.483, 10.729], [9.126, 8.83, 7.402], [4.053, 1.169, 12.71], [10.117, 4.784, 8.126], [3.852, 3.66, 6.414], [1.049, 8.034, 7.469], [5.404, 8.154, 9.96], [8.272, 7.332, 5.402], [5.706, 0.946, 7.972], [7.546, 2.11, 9.684], [0.4, 10.121, 8.972], [5.2, 6.271, 7.028], [8.322, 10.027, 5.207], [3.523, 3.583, 7.974], [0.829, 0.926, 9.803], [2.201, 4.505, 11.822], [0.58, 4.309, 12.152], [0.964, 7.834, 11.865], [2.605, 4.09, 5.501], [10.39, 8.672, 8.405], [1.935, 0.633, 11.004], [9.318, 6.21, 11.739], [8.483, 2.073, 10.995], [9.891, 8.846, 14.082], [9.788, 4.737, 11.259], [1.323, 4.971, 5.876], [8.034, 4.657, 5.599], [4.728, 7.453, 6.022], [4.507, 6.543, 8.476], [7.152, 0.854, 8.723], [3.943, 8.838, 6.318], [2.746, 7.768, 10.043], [4.949, 4.838, 6.324], [10.115, 4.779, 9.699], [9.481, 3.463, 7.422], [6.614, 1.457, 5.526], [8.233, 0.871, 7.504], [0.058, 4.29, 5.136], [7.077, 10.124, 9.81], [4.534, 10.379, 10.557], [4.043, 7.921, 9.116], [1.112, 4.947, 7.504], [1.286, 8.006, 5.857], [10.045, 1.592, 10.599], [3.794, 2.219, 10.172], [4.82, 10.1, 5.892], [6.773, 6.34, 7.289], [8.656, 3.628, 11.532], [9.873, 7.931, 9.791], [9.26, 3.594, 5.805], [5.319, 1.043, 6.382], [2.743, 3.006, 9.237], [3.436, 8.518, 12.479], [3.564, 0.984, 11.191], [9.29, 6.03, 7.487], [9.034, 8.709, 5.778], [0.013, 8.662, 5.128], [8.076, 6.075, 6.406], [2.578, 8.879, 5.468], [1.52, 6.485, 5.379], [8.101, 0.973, 5.881], [9.26, 8.667, 12.526], [2.508, 7.542, 11.62], [9.939, 7.703, 11.407], [2.738, 6.006, 12.034], [3.565, 8.89, 7.897], [4.25, 2.17, 5.985], [6.169, 9.137, 12.293], [8.104, 1.231, 12.282], [6.865, 5.456, 23.165], [1.665, 3.912, 19.724], [4.153, 5.693, 23.265], [4.443, 6.711, 19.53], [2.097, 2.862, 17.118], [1.201, 6.456, 17.915], [3.017, 3.633, 12.844], [4.27, 1.791, 23.304], [8.177, 0.342, 23.307], [1.706, 10.437, 19.482], [10.262, 3.451, 18.103], [8.494, 7.709, 19.595], [5.866, 6.263, 13.885], [6.935, 7.384, 22.479], [1.371, 3.649, 21.696], [5.232, 7.406, 23.698], [10.451, 3.574, 23.284], [1.719, 8.7, 16.758], [3.46, 0.576, 15.319], [0.233, 3.108, 16.09], [7.18, 3.883, 19.927], [1.679, 10.469, 15.703], [8.207, 1.469, 20.938], [8.707, 5.889, 18.52], [9.528, 9.164, 23.1], [3.485, 9.919, 21.175], [1.26, 1.985, 18.769], [0.072, 7.162, 20.131], [1.312, 8.357, 18.874], [7.994, 8.142, 23.872], [8.28, 6.266, 21.334], [9.144, 5.193, 22.859], [5.66, 2.04, 21.872], [4.115, 0.07, 19.277], [2.684, 2.2, 22.223], [4.864, 5.48, 21.45], [4.582, 3.377, 15.429], [2.299, 5.106, 22.702], [2.948, 0.083, 23.464], [8.452, 9.097, 21.39], [6.355, 3.962, 21.717], [9.277, 3.025, 14.785], [3.359, 1.932, 19.015], [6.924, 5.086, 16.195], [10.227, 6.853, 23.345], [4.143, 9.02, 22.934], [6.724, 5.154, 18.205], [5.632, 8.778, 17.149], [4.601, 3.741, 23.779], [5.461, 0.101, 23.425], [7.988, 3.38, 22.763], [6.452, 6.781, 19.651], [2.577, 7.138, 20.305], [0.103, 5.221, 19.083], [3.494, 7.091, 14.924], [9.355, 1.885, 22.641], [9.929, 8.85, 18.612], [0.176, 0.436, 23.252], [4.561, 4.862, 18.864], [3.969, 3.421, 17.561], [6.797, 0.2, 21.799], [1.699, 6.628, 15.93], [5.009, 0.094, 17.514], [2.846, 7.434, 23.16], [1.657, 0.304, 21.731], [5.352, 6.711, 17.336], [1.263, 6.911, 21.953], [5.768, 8.855, 21.531], [0.416, 1.857, 20.99], [10.434, 5.027, 21.224], [0.805, 8.88, 22.068], [5.999, 0.541, 19.875], [7.208, 1.97, 19.086], [1.394, 2.074, 14.663], [8.669, 9.533, 14.882], [4.028, 8.545, 18.647], [0.004, 7.486, 14.747], [8.986, 10.047, 17.068], [8.696, 5.256, 14.75], [7.37, 8.73, 18.076], [3.38, 2.277, 14.248], [0.565, 10.02, 14.084], [4.949, 5.565, 15.533], [0.526, 0.926, 17.037], [3.223, 5.204, 16.576], [10.254, 1.712, 13.198], [4.917, 8.001, 13.649], [5.75, 9.011, 15.139], [0.471, 5.03, 15.65], [5.987, 3.089, 17.857], [6.988, 0.072, 13.839], [8.432, 1.429, 17.775]]}, "structure_after_r2SCAN": {"cell_angstrom": [10.5, 10.5, 29.0], "elements": "O O O Si O O Si Si O O O O O O Si O O Si Si O O O Si O O Si Si Si Si O O O Si Si O O O O O O O O O Si O Si O O O O O O Si Si Si O Si O Si O Si O O Si O Si Si O O O O O O O Hf Hf O O O Hf O O O Hf O Hf Hf O O O O Hf O Hf O O Hf O Hf O Hf O O Hf O Hf O O O O O O Hf O O O O Hf Hf Hf O O O O O Hf O Hf O O O Hf Hf Hf O O Hf O Hf O O O O O Sn O O O O Ca Ca O Sn O Sn O O Ca Sn O O O Ca O", "tags": "01010100010011000111100111110000001010000111001100110011100000001111001121211112211112222111111121111222212212222111221122211112121121122122112111111111111111111111", "positions_angstrom": [[1.491, 1.993, 8.751], [2.188, 4.228, 10.167], [9.067, 2.102, 5.245], [5.851, 9.51, 10.681], [9.126, 8.83, 7.402], [4.139, 1.221, 12.65], [10.117, 4.784, 8.126], [3.852, 3.66, 6.414], [1.049, 8.034, 7.469], [5.346, 8.16, 9.985], [8.272, 7.332, 5.402], [5.706, 0.946, 7.972], [7.55, 2.135, 9.643], [0.388, 10.121, 8.983], [5.2, 6.271, 7.028], [8.322, 10.027, 5.207], [3.523, 3.583, 7.974], [0.832, 0.927, 9.811], [2.202, 4.591, 11.748], [0.597, 4.584, 12.128], [0.924, 7.603, 11.875], [2.605, 4.09, 5.501], [10.39, 8.672, 8.405], [1.97, 0.633, 10.975], [9.153, 6.247, 11.693], [8.481, 2.11, 10.959], [9.807, 8.941, 13.963], [9.762, 4.806, 11.249], [1.323, 4.971, 5.876], [8.034, 4.657, 5.599], [4.728, 7.453, 6.022], [4.507, 6.543, 8.476], [7.152, 0.854, 8.723], [3.943, 8.838, 6.318], [2.672, 7.794, 9.989], [4.949, 4.838, 6.324], [10.095, 4.803, 9.692], [9.481, 3.463, 7.422], [6.614, 1.457, 5.526], [8.233, 0.871, 7.504], [0.058, 4.29, 5.136], [7.091, 10.101, 9.77], [4.563, 10.447, 10.468], [4.008, 7.913, 9.111], [1.112, 4.947, 7.504], [1.286, 8.006, 5.857], [10.041, 1.568, 10.624], [3.784, 2.284, 10.17], [4.82, 10.1, 5.892], [6.773, 6.34, 7.289], [8.694, 3.642, 11.518], [9.895, 7.898, 9.758], [9.26, 3.594, 5.805], [5.319, 1.043, 6.382], [2.718, 3.028, 9.225], [3.362, 8.608, 12.382], [3.588, 1.018, 11.147], [9.29, 6.03, 7.487], [9.034, 8.709, 5.778], [0.013, 8.662, 5.128], [8.076, 6.075, 6.406], [2.578, 8.879, 5.468], [1.52, 6.485, 5.379], [8.101, 0.973, 5.881], [9.275, 8.758, 12.387], [2.49, 7.541, 11.569], [9.906, 7.68, 11.365], [2.922, 6.028, 11.934], [3.565, 8.89, 7.897], [4.25, 2.17, 5.985], [6.139, 9.214, 12.25], [7.967, 1.279, 12.2], [6.832, 5.6, 22.955], [1.652, 4.05, 19.51], [4.12, 5.837, 23.055], [4.42, 6.822, 19.387], [2.085, 2.927, 16.895], [1.166, 6.548, 17.745], [2.958, 3.626, 12.727], [4.236, 1.934, 23.094], [8.144, 0.485, 23.097], [1.692, 10.552, 19.26], [10.249, 3.552, 17.902], [8.483, 7.842, 19.388], [5.791, 6.335, 13.696], [6.901, 7.527, 22.268], [1.338, 3.793, 21.485], [5.198, 7.55, 23.488], [10.417, 3.717, 23.074], [1.714, 8.765, 16.599], [3.457, 0.628, 15.186], [0.207, 3.184, 15.89], [7.155, 4.02, 19.722], [1.676, 10.521, 15.562], [8.189, 1.614, 20.718], [8.676, 6.013, 18.312], [9.494, 9.308, 22.89], [3.459, 10.074, 20.969], [1.235, 2.095, 18.565], [0.036, 7.273, 19.922], [1.284, 8.479, 18.68], [7.96, 8.285, 23.661], [8.247, 6.41, 21.124], [9.11, 5.337, 22.648], [5.627, 2.184, 21.661], [4.098, 0.194, 19.072], [2.65, 2.344, 22.012], [4.83, 5.624, 21.24], [4.519, 3.471, 15.275], [2.266, 5.25, 22.492], [2.914, 0.226, 23.254], [8.419, 9.241, 21.179], [6.322, 4.106, 21.506], [9.227, 3.092, 14.644], [3.338, 2.06, 18.838], [6.902, 5.166, 15.992], [10.193, 6.997, 23.134], [4.109, 9.164, 22.724], [6.709, 5.29, 17.992], [5.608, 8.867, 17.0], [4.567, 3.884, 23.569], [5.428, 0.245, 23.214], [7.955, 3.524, 22.553], [6.426, 6.944, 19.434], [2.543, 7.281, 20.119], [0.059, 5.321, 18.894], [3.443, 7.19, 14.775], [9.321, 2.029, 22.431], [9.913, 8.992, 18.414], [0.142, 0.579, 23.042], [4.528, 4.998, 18.691], [3.93, 3.542, 17.419], [6.764, 0.344, 21.588], [1.676, 6.682, 15.792], [5.008, 0.208, 17.321], [2.813, 7.577, 22.95], [1.623, 0.448, 21.521], [5.348, 6.794, 17.105], [1.229, 7.055, 21.743], [5.734, 8.998, 21.321], [0.392, 1.995, 20.765], [10.378, 5.135, 21.001], [0.771, 9.024, 21.857], [5.976, 0.684, 19.67], [7.183, 2.109, 18.878], [1.326, 2.049, 14.484], [8.706, 9.968, 14.592], [4.039, 8.653, 18.472], [-0.326, 7.557, 14.724], [8.948, 10.2, 16.876], [8.717, 5.389, 14.596], [7.372, 8.844, 17.854], [3.327, 2.323, 14.141], [0.651, 9.913, 13.957], [4.924, 5.632, 15.353], [0.495, 1.003, 16.862], [3.176, 5.309, 16.408], [9.987, 1.428, 13.29], [4.868, 8.077, 13.524], [5.73, 9.085, 14.999], [0.474, 5.106, 15.436], [5.949, 3.227, 17.666], [6.712, 0.32, 13.775], [8.372, 1.595, 17.53]]}, "run_times": ["melt and quench of 2 cells with the learned potential PET-MAD, 64 runs (164 atoms): 2,916 to 5,098 s each on 4 vCPUs (AMD EPYC, Intel Xeon).", "r²SCAN relaxation, 128 runs (164 atoms): 119 to 1,020 s each on 16 vCPUs (AMD EPYC, Intel Xeon).", "HSE06 single point, 2 runs (164 atoms): 821 to 843 s each on 16 vCPUs (Intel Xeon)."]}